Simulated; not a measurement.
{"formula": "Ba3Ge5", "space_group": "Cmcm", "property": "electron–phonon coupling and superconductivity", "method": {"name": "Harmonic phonons and their coupling to the electrons by linear response in r²SCAN, without spin–orbit coupling, and then the isotropic Eliashberg equations, with an assumed μ* of 0.13, the conventional value (arXiv:cond-mat/9604124), which we take at the phonons' root mean square energy", "program": "dft", "known_error": "In our tests on 39 superconductors it gave 0.3 to 5.5 times the measured transition temperature, and typically 1.3 times, on 20 its λ was typically 1.5 times the value inferred from experiment, and a few metals that hardly superconduct, or don't, got transitions of up to 12 K."}, "notes": ["The mesh of phonons stands for a supercell 14 Å wide. The electrons' smearing of 0.4 eV, with which the phonons were calculated, can hide a weak charge-density wave. For the sums over the Fermi surface, the phonons and their coupling were interpolated onto a much denser mesh.", "Our own script gets the gap at 0 K, which is Δ and not 2Δ, from the isotropic transition by Mitrović's fit, the coherence length from that gap, and the penetration depth from λ and the plasma energy, as means over directions for a crystal without defects."], "caution": "Some of these results are doubtful; see the notes after them.", "values": {"electron_phonon_coupling_lambda": 0.49, "lambda_by_the_element_that_moves": {"Ba": 0.17, "Ge": 0.32}, "three_lowest_branches_share_of_lambda_percent": 6, "most_strongly_coupled_share_of_the_zone_that_gives_half_of_lambda_percent": 47, "superconducting_temperature_K": 0.83, "superconducting_temperature_at_other_mu_star_K": {"0.10": 1.5, "0.16": 0.4}, "superconducting_temperature_anisotropic_K": 0.88, "superconducting_temperature_by_mcmillans_formula_K": 0.93, "superconducting_temperature_by_allen_and_dynes_formula_K": 0.95, "superconducting_gap_meV": 0.13, "london_penetration_depth_nm": 110, "coherence_length_nm": 400, "sommerfeld_coefficient_with_phonon_enhancement_mJ_per_K2_per_mol_of_formula_units": 12, "states_of_both_spins_at_fermi_level_per_eV_per_atom": 0.43, "plasma_energy_eV": 2.2, "root_mean_square_fermi_speed_1e6_m_per_s": 0.36, "coupling_weighted_logarithmic_mean_phonon_energy_meV": 13, "coupling_weighted_root_mean_square_phonon_energy_meV": 14, "lambda_times_mean_square_phonon_energy_meV2": 100, "phonon_energy_below_which_half_of_lambda_lies_meV": 12, "highest_phonon_energy_meV": 29}, "structure": {"cell": {"a": 10.362, "b": 8.686, "c": 10.388}, "sites": [["Ba", "4c", 0, 0.1544, 0.25], ["Ba", "8e", 0.2892, 0, 0], ["Ge", "4c", 0, 0.5716, 0.25], ["Ge", "8f", 0, 0.2045, 0.5732], ["Ge", "8g", 0.1785, 0.7843, 0.25]], "relaxed_in": "r²SCAN", "starting_structure": "a calculated one from the Materials Project"}, "ground_state": {"method": "r²SCAN", "program": "dft", "energy_above_hull_meV_per_atom": 13, "magnetic_order": "none"}, "notes_on_the_results": {"notes": ["The anisotropic transition temperature is from equations that let the gap vary over the Fermi surface, and follow the density of states away from the Fermi level. At a quarter of that temperature, the middle 90% of the states at the Fermi level have gaps of 0.113 to 0.154 meV, a spread of 32% of their mean. With a transition under 1 K, that spread is unsure, and isn't among the values.", "With an eighth of the points on the mesh for the Fermi surface, λ comes out within 1%, and the transition within 0.1 K. The full mesh's density of states is within 3% of the converged one. The phonons' own mesh wasn't refined. At q = (0, 0, 0.5), q = (0.5, 0.5, 0) and q = (1, 0, 0.5) in the reciprocal axes of the cell that is given, where a distortion would double the primitive cell, the phonons are merely interpolated, so an instability there could be missed."]}, "run_times": {"this_property": ["r²SCAN single point (16 atoms, 32 k-points): 11 s on 4 vCPUs (AMD EPYC).", "r²SCAN single point (16 atoms, 192 k-points): 8 s on 16 vCPUs (AMD EPYC).", "r²SCAN relaxation (16 atoms, 96 k-points, 2 steps): 13 s on 16 vCPUs (AMD EPYC).", "r²SCAN DFPT electron–phonon coupling with its ground state, Boltzmann resistivity and Eliashberg equations (16 atoms, 32 k-points, 4-point q-mesh, 864-point fine k- and q-mesh): 77 min on 60 vCPUs (AMD EPYC).", "Together these used 77 vCPU-hours."]}}